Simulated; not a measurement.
{"material": "amorphous SiO₂/largely crystalline HfO₂ with an oxide layer of Sr", "family": "dipole layers between amorphous silica and largely crystalline hafnia", "design": {"dopant": "Sr", "codopant": null, "share": 50}, "added_cations_1e14_per_cm2": {"Sr": 7.26}, "method": "Learned potentials made this structure. NEP89 quenched the two films, and PET-MAD relaxed them, and then, with every mass set to 25 u, melted the middle of the stack at 5000 K, held it at 3200 K for 4.5 ps, cooled it to 1400 K in 9 ps and then to 100 K, and relaxed it. r²SCAN at 500 eV (PAW, Γ point, dipole correction) then relaxed it for up to 12 steps, towards 0.12 eV/Å. Atoms tagged 0 stayed where the potentials put them, and those tagged 2 moved as one body. The undoped stacks' and crystalline oxides' values were calculated beforehand in the DFT code, with the same PAW files. A threshold shift is the vacuum step of a blank, which is the same stack with a layer of HfO₂, less this stack's.", "check_against_measurements": "This method missed its check: for six elements, differences between mean shifts were 0.32 V off, where 0.25 was allowed and predicting no change gives 0.44. That supports a large change's direction, and not its size. The other quantities are unchecked. Measured with Sr alone, in other stacks: the most negative of five caps of unknown dose (Kirsch et al., Applied Physics Letters, 2008), whose shifts were 0.25 to 0.6 V in size (Sivasubramani et al., VLSI Symposium 2007).", "limits": "There is no silicon channel, gate metal or fixed charge, and the layer was put at the interface by hand. The potentials have no explicit long-range electrostatics. PET-MAD's energies favour large dipoles more than r²SCAN's do, so it probably exaggerates differences between layers. The slab's free faces can set its gap. The melt's height is fixed by an assumed volume for each oxide, which the added thickness mostly repeats.", "note": "This is one small glass. Its step scatters from glass to glass by 0.6 to 1.2 V, depending on the layer, so only the mean of many is a prediction. A state's shares are as the DFT code divides it among the atoms, and another division would give other shares.", "zero_of_the_shifts": "The blank only adds HfO₂ to HfO₂, which should shift nothing, yet its vacuum step lies 0.26 ± 0.05 V from that of the stack with no layer, for an unknown cause. So the zero of these shifts is unsure by about that much, and those from the blank were mostly more negative than the measured ones.", "threshold_shift_of_all_cells_V": {"mean": -1.185, "standard_error": 0.085, "cells": 127, "mean_from_the_stack_with_no_layer": -0.909}, "r2SCAN": {"vacuum_step_hafnia_less_silica_eV": -0.564, "slab_gap_eV": 4.206, "highest_filled_state_shares": {"O": 0.95, "Si": 0.0, "Hf": 0.02, "Sr": 0.02}, "lowest_empty_state_shares": {"O": 0.44, "Si": 0.02, "Hf": 0.51, "Sr": 0.03}, "threshold_shift_V": -0.712, "largest_force_left_eV_per_angstrom": 0.119, "dopants": {"Sr": {"effective_coordination_number": 5.52, "oxygen_bond_angstrom": 2.567, "share_of_its_oxygens_on_Si": 0.43, "share_of_its_oxygens_on_Hf": 0.57}}, "Si_O_Si_bridges": 46, "oxygens_on_one_Si": 5, "O_O_bonds": 0}, "structure_from_the_learned_potentials": {"cell_angstrom": [10.5, 10.5, 29.0], "elements": "O O O O O O Si O Si Si Si O O O O O Si Si Si O O O O O O Si Si Si O O O Si O O O O Si O O O O Si O O O O Si Si O O Si Si O O Si O O O O O Si Si Si Si O O O Si O O O Si O O Hf O O Hf Hf Hf O O O Hf O O O O Hf O O O Hf O O Hf O O O O Hf O Hf O O Hf O O O O O O Hf Hf Hf O Hf Hf O O O Hf Hf O Hf O O O Hf O Hf O O O O O O O O Hf Hf O O Hf O O Sr Sr Sr O Sr Sr O Sr O Sr O O Sr O", "tags": "0100011001001011101011011001110111101000011011110111000011000001101010102222111211211221221221212221112212222111221111111222111212112121212222111111111111111111", "positions_angstrom": [[2.609, 7.785, 8.162], [2.631, 9.458, 14.444], [5.663, 5.964, 8.379], [4.306, 8.141, 6.214], [8.296, 1.01, 6.05], [8.042, 4.87, 11.599], [2.549, 8.789, 13.012], [8.242, 5.737, 7.374], [5.286, 4.387, 8.312], [0.013, 7.821, 11.456], [10.488, 8.053, 6.328], [6.395, 3.799, 7.303], [2.923, 9.903, 11.828], [2.153, 3.563, 5.594], [4.952, 3.899, 9.849], [1.303, 9.833, 9.249], [3.567, 4.498, 10.613], [8.825, 5.439, 5.887], [1.284, 8.234, 8.945], [3.838, 4.085, 7.65], [4.944, 0.592, 10.376], [3.517, 3.809, 12.057], [0.274, 1.742, 5.883], [8.674, 2.614, 12.131], [4.906, 8.497, 10.914], [6.728, 1.001, 6.38], [0.624, 3.317, 6.128], [4.647, 7.061, 11.61], [7.701, 6.758, 9.713], [10.211, 0.956, 10.804], [6.477, 1.127, 8.008], [5.914, 0.089, 9.151], [9.468, 6.677, 11.816], [7.226, 9.92, 9.873], [0.256, 4.175, 12.596], [6.797, 8.0, 7.398], [0.895, 3.5, 9.239], [1.538, 8.068, 5.81], [9.853, 0.628, 8.078], [2.889, 5.972, 6.138], [6.051, 10.086, 5.956], [8.05, 9.399, 11.188], [1.377, 1.925, 9.346], [4.785, 4.361, 5.234], [0.982, 8.194, 12.783], [2.164, 4.284, 9.828], [4.599, 9.979, 11.559], [0.36, 0.636, 9.35], [9.567, 6.902, 5.59], [10.052, 3.811, 10.096], [9.416, 1.153, 12.25], [7.738, 6.532, 11.364], [9.976, 4.324, 5.558], [4.895, 9.647, 8.278], [7.15, 6.618, 8.191], [6.222, 2.207, 5.396], [5.286, 10.307, 12.92], [1.123, 7.438, 10.338], [7.487, 4.775, 5.124], [0.604, 3.731, 7.682], [3.409, 4.463, 6.116], [5.507, 8.925, 6.96], [6.265, 3.812, 5.683], [9.48, 4.016, 11.647], [3.736, 6.104, 10.681], [0.049, 7.833, 7.979], [9.122, 2.051, 18.673], [2.859, 7.511, 6.578], [9.609, 9.01, 10.802], [9.984, 9.557, 5.978], [8.194, 0.087, 12.288], [9.77, 0.587, 6.471], [8.883, 3.59, 21.862], [1.89, 8.841, 21.868], [7.133, 10.255, 22.347], [3.633, 1.195, 23.876], [0.073, 7.57, 19.216], [3.465, 0.818, 18.638], [2.048, 3.726, 19.782], [5.385, 2.342, 23.45], [4.874, 2.449, 14.423], [3.872, 2.411, 19.739], [3.638, 8.886, 23.827], [0.068, 0.688, 18.351], [5.054, 7.497, 17.435], [1.886, 6.119, 22.059], [7.136, 6.446, 23.871], [0.111, 10.039, 20.211], [7.135, 5.004, 22.345], [1.886, 3.591, 21.864], [9.502, 7.288, 16.434], [5.388, 3.588, 21.863], [3.634, 10.254, 22.35], [9.02, 4.822, 17.979], [8.885, 8.839, 21.865], [5.348, 3.33, 16.08], [0.136, 6.445, 23.873], [5.384, 0.867, 22.061], [7.135, 1.196, 23.871], [3.666, 4.777, 15.793], [0.165, 5.99, 17.236], [1.994, 4.848, 18.132], [8.884, 2.342, 23.446], [3.636, 3.637, 23.821], [1.906, 6.992, 16.536], [1.887, 7.59, 23.451], [1.885, 0.869, 22.06], [0.134, 1.197, 23.874], [3.637, 6.444, 23.872], [3.58, 9.897, 20.178], [7.311, 10.154, 20.217], [3.647, 4.889, 20.288], [0.135, 10.256, 22.349], [3.635, 5.004, 22.345], [8.792, 8.696, 19.717], [8.836, 9.969, 18.108], [5.381, 3.856, 19.752], [3.519, 6.097, 17.354], [7.126, 4.907, 20.228], [1.849, 9.924, 18.143], [6.768, 1.757, 16.712], [5.386, 7.591, 23.447], [1.885, 2.342, 23.449], [0.134, 8.887, 23.824], [5.199, 8.464, 19.249], [1.584, 2.023, 18.758], [7.115, 7.702, 19.246], [8.885, 0.866, 22.059], [1.77, 8.602, 19.725], [5.383, 8.839, 21.862], [7.22, 0.845, 18.47], [3.333, 7.437, 19.252], [5.386, 6.116, 22.056], [0.182, 1.065, 16.454], [7.133, 8.888, 23.821], [3.566, 7.456, 12.862], [7.135, 3.639, 23.823], [5.349, 10.261, 18.271], [0.132, 3.638, 23.82], [0.135, 5.006, 22.346], [8.886, 7.591, 23.45], [8.886, 6.118, 22.059], [5.193, 4.62, 17.911], [8.745, 3.789, 19.657], [6.886, 4.335, 15.404], [6.008, 6.195, 11.914], [6.039, 3.608, 12.65], [4.873, 0.125, 15.185], [1.818, 5.497, 13.94], [6.837, 2.471, 19.532], [1.904, 2.917, 16.347], [7.222, 6.299, 17.067], [3.9, 1.712, 16.927], [8.91, 3.0, 15.858], [0.002, 1.095, 13.4], [1.957, 1.855, 12.108], [7.453, 8.103, 11.9], [0.327, 4.636, 15.779], [0.554, 9.158, 15.692], [0.14, 4.42, 20.217]]}, "structure_after_r2SCAN": {"cell_angstrom": [10.5, 10.5, 29.0], "elements": "O O O O O O Si O Si Si Si O O O O O Si Si Si O O O O O O Si Si Si O O O Si O O O O Si O O O O Si O O O O Si Si O O Si Si O O Si O O O O O Si Si Si Si O O O Si O O O Si O O Hf O O Hf Hf Hf O O O Hf O O O O Hf O O O Hf O O Hf O O O O Hf O Hf O O Hf O O O O O O Hf Hf Hf O Hf Hf O O O Hf Hf O Hf O O O Hf O Hf O O O O O O O O Hf Hf O O Hf O O Sr Sr Sr O Sr Sr O Sr O Sr O O Sr O", "tags": "0100011001001011101011011001110111101000011011110111000011000001101010102222111211211221221221212221112212222111221111111222111212112121212222111111111111111111", "positions_angstrom": [[2.609, 7.785, 8.162], [2.392, 9.214, 14.426], [5.663, 5.964, 8.379], [4.306, 8.141, 6.214], [8.296, 1.01, 6.05], [7.988, 4.809, 11.588], [2.466, 8.711, 12.938], [8.242, 5.737, 7.374], [5.286, 4.387, 8.312], [-0.061, 7.762, 11.347], [10.488, 8.053, 6.328], [6.395, 3.799, 7.303], [2.966, 9.897, 11.887], [2.153, 3.563, 5.594], [4.91, 3.915, 9.84], [1.32, 9.815, 9.259], [3.507, 4.622, 10.511], [8.825, 5.439, 5.887], [1.284, 8.223, 8.937], [3.838, 4.085, 7.65], [4.897, 0.615, 10.379], [3.476, 4.086, 11.998], [0.274, 1.742, 5.883], [8.645, 2.509, 12.119], [4.912, 8.515, 10.839], [6.728, 1.001, 6.38], [0.624, 3.317, 6.128], [4.606, 7.068, 11.482], [7.707, 6.744, 9.705], [10.138, 0.886, 10.73], [6.477, 1.127, 8.008], [5.893, 0.106, 9.169], [9.442, 6.612, 11.812], [7.187, 9.985, 9.974], [0.253, 4.016, 12.402], [6.797, 8.0, 7.398], [0.841, 3.478, 9.239], [1.538, 8.068, 5.81], [9.853, 0.628, 8.078], [2.889, 5.972, 6.138], [6.051, 10.086, 5.956], [8.045, 9.377, 11.234], [1.373, 1.921, 9.349], [4.785, 4.361, 5.234], [0.891, 8.174, 12.656], [2.09, 4.321, 9.792], [4.631, 9.959, 11.559], [0.373, 0.621, 9.337], [9.567, 6.902, 5.59], [9.928, 3.747, 9.995], [9.528, 1.119, 12.226], [7.692, 6.487, 11.35], [9.976, 4.324, 5.558], [4.895, 9.647, 8.278], [7.15, 6.618, 8.191], [6.222, 2.207, 5.396], [5.426, 10.218, 12.869], [1.088, 7.364, 10.282], [7.487, 4.775, 5.124], [0.604, 3.731, 7.682], [3.409, 4.463, 6.116], [5.507, 8.925, 6.96], [6.265, 3.812, 5.683], [9.402, 3.906, 11.568], [3.734, 6.211, 10.428], [0.049, 7.833, 7.979], [8.238, 1.802, 18.126], [2.859, 7.511, 6.578], [9.534, 8.923, 10.676], [9.984, 9.557, 5.978], [8.395, -0.041, 12.4], [9.77, 0.587, 6.471], [7.978, 3.289, 21.32], [0.986, 8.54, 21.327], [6.229, 9.954, 21.805], [2.729, 0.894, 23.334], [-0.798, 7.287, 18.716], [2.544, 0.555, 18.06], [1.148, 3.418, 19.223], [4.48, 2.041, 22.908], [3.97, 2.154, 13.898], [2.974, 2.107, 19.191], [2.734, 8.585, 23.285], [-0.832, 0.396, 17.817], [4.214, 7.237, 16.996], [0.982, 5.818, 21.517], [6.232, 6.144, 23.33], [-0.78, 9.756, 19.673], [6.23, 4.704, 21.804], [0.981, 3.29, 21.323], [8.748, 7.028, 15.915], [4.484, 3.287, 21.321], [2.73, 9.953, 21.809], [8.109, 4.576, 17.47], [7.98, 8.538, 21.324], [4.382, 3.099, 15.574], [-0.768, 6.144, 23.332], [4.479, 0.566, 21.52], [6.231, 0.895, 23.33], [2.842, 4.517, 15.356], [-0.668, 5.672, 16.75], [1.099, 4.652, 17.69], [7.98, 2.041, 22.905], [2.732, 3.336, 23.279], [1.129, 6.691, 16.043], [0.983, 7.289, 22.91], [0.981, 0.568, 21.519], [-0.77, 0.896, 23.332], [2.732, 6.142, 23.33], [2.68, 9.65, 19.629], [6.317, 9.8, 19.685], [2.769, 4.582, 19.736], [-0.769, 9.955, 21.808], [2.731, 4.704, 21.804], [7.93, 8.382, 19.192], [7.913, 9.702, 17.635], [4.493, 3.535, 19.239], [2.698, 5.823, 17.007], [6.218, 4.624, 19.699], [0.941, 9.633, 17.595], [5.86, 1.549, 16.309], [4.482, 7.29, 22.906], [0.981, 2.041, 22.908], [-0.77, 8.586, 23.283], [4.372, 8.245, 18.786], [0.686, 1.743, 18.144], [6.27, 7.4, 18.721], [7.981, 0.565, 21.517], [0.897, 8.329, 19.206], [4.479, 8.538, 21.321], [6.344, 0.58, 18.027], [2.487, 7.179, 18.794], [4.482, 5.816, 21.515], [-0.81, 0.689, 15.913], [6.228, 8.587, 23.28], [3.504, 7.418, 12.716], [6.231, 3.338, 23.282], [4.471, 10.01, 17.715], [-0.772, 3.337, 23.279], [-0.77, 4.705, 21.805], [7.981, 7.29, 22.908], [7.982, 5.817, 21.518], [4.362, 4.349, 17.41], [7.843, 3.525, 19.154], [6.002, 4.046, 14.881], [5.956, 6.185, 11.808], [5.839, 3.55, 12.485], [4.464, -0.124, 15.03], [1.374, 5.557, 13.734], [5.991, 2.167, 19.132], [0.932, 2.39, 15.416], [6.388, 6.102, 16.5], [3.023, 1.516, 16.396], [8.002, 2.771, 15.616], [0.229, 1.152, 13.263], [2.258, 1.968, 12.117], [7.457, 8.059, 11.929], [-0.53, 4.311, 15.351], [-0.039, 8.844, 15.228], [-0.759, 4.118, 19.682]]}, "run_times": ["melt and quench of 2 cells with the learned potential PET-MAD, 64 runs (160 atoms): 2,060 to 5,392 s each on 4 vCPUs (AMD EPYC, Intel Xeon).", "r²SCAN relaxation, 127 runs (160 atoms): 83 to 706 s each on 16 vCPUs (AMD EPYC, Intel Xeon).", "HSE06 single point, 4 runs (160 atoms): 406 to 810 s each on 16 vCPUs (AMD EPYC, Intel Xeon)."]}